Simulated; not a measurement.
{"material": "Fm-3m TaN(100) on P4/nmm HfSiS(001)", "family": "joints between two conductors", "design": {"substrate": "HfSiS", "film": "TaN Fm-3m", "fit": 1}, "method": "One abrupt interface between two stoichiometric slabs in vacuum, at 0 K, with the film strained to the substrate. Indices are on the axes of each space group's standard setting. Each crystal was relaxed beforehand in r²SCAN+rVV10 in VASP. The learned potential PET-MAD ranked its faces and endings, and with D3 chose the arrangement, and but for magnetic metals and some other magnets set the film's thinning and inner displacements and each slab's far face, which DFT holds as they are. r²SCAN+rVV10 in our DFT code (PAW, 480 eV, dipole correction) relaxed up to 6 Å on each side of the interface, and the same atoms of each slab alone, for up to three pairs of endings. The values are those of the pair with the highest work of separation less the cost of its two cuts, which is the potential's less what the bare slabs gain in DFT.", "check_against_measurements": {"summary": "The works were compared with published values for 30 pairs. The 6 pairs of solid elements, whose values rest on estimated surface energies, were 0.27 J/m² off (root mean square), but the 24 of a metal on a carbide, nitride or boride, mostly measured as liquid drops and then raised by 28% (the median by which the solid metals' calculated surface energies exceed their liquids' measured surface tensions), were 1.3 J/m² too high on average, and their differences hardly beat predicting none (1.15 against 1.26 J/m²). The work functions of 41 faces, nearly all of elements, were 0.31 eV off, and 0.11 eV too low on average. Works between other compounds, and the distance, are unchecked. About a fifth of the library was added after this comparison: most of its magnets, ordered alloys and semimetals, every crystal of over 24 atoms, and those with Pr, Nd or a noble gas.", "properties": {"work of separation": {"bar": "missed, with an error in a change of 1.18 J/m², against a bar of 0.45 and 1.44 for predicting no change", "least_change_taken_as_resolved": "1.45 J/m²"}, "contact potential": {"bar": "missed, with an error in a change of 0.41 eV, against a bar of 0.30 and 0.82 for predicting no change", "least_change_taken_as_resolved": "0.45 eV"}}}, "warnings": ["Nothing tests how far the two crystals would react in time, or whether this interface could be grown. Other faces, endings or oxygen contents can give very different values."], "caution": "Some of these results are doubtful; see the notes after them.", "substrate": {"formula": "HfSiS", "space_group": "P4/nmm", "lattice_lengths_A": [3.515, 3.515, 7.999], "face": "(001)", "cells_in_the_ending": 1, "outer_planes_before_relaxing": "S, Hf at 0.9 Å", "on_the_relaxed_bare_face": "each element's outermost atom lies at a depth of 0.0 Å for S, 1.0 Å for Hf and 3.1 Å for Si", "bare_work_function_eV": 4.72}, "film": {"formula": "TaN", "space_group": "Fm-3m", "lattice_lengths_A": [4.389, 4.389, 4.389], "face": "(100)", "cells_in_the_ending": 1, "outer_planes_before_relaxing": "TaN, TaN at 2.2 Å", "on_the_relaxed_bare_face": "each element's outermost atom lies at a depth of 0.0 Å for N and 0.4 Å for Ta", "note": "The lattice lengths are the unstrained crystal's, and the bare levels the strained film's.", "bare_work_function_eV": 3.16}, "fit": "5 cells of TaN(100) on 4 of HfSiS(001), with [031] along [100], in 49.4 Å² and 108 atoms; the film is strained by +1.3% and +1.3% in the plane and −0.2% along its normal", "values": {"work_of_separation_J_per_m2": 1.25, "shortest_distance_across_A": 2.65, "contact_potential_eV": -1.56}, "standard_errors": {}, "definitions": {"work_of_separation_J_per_m2": "The energy to part the interface into two relaxed slabs, with the film still strained.", "shortest_distance_across_A": "The shortest distance between an atom of the substrate and one of the film.", "contact_potential_eV": "The film's work function less the substrate's, on the bare faces that join."}, "search": ["the learned potential PET-MAD, with D3's dispersion, relaxed 32 placings, and has a work of separation of 1.20 J/m² for this one", "HfSiS ends, before relaxing and in one cell of its face, in S, Hf at 0.9 Å", "TaN ends, before relaxing and in one cell of its face, in TaN, TaN at 2.2 Å"], "other_endings": [], "bonding": "shortest distance across 2.65 Å (Ta–S, the film's atom first); contacts within 1.17 times their covalent radii and 0.7 Å of both atoms' shortest: Ta–S 8.1 per nm² at 2.65–2.67 Å, Ta–Hf 2.0 per nm² at 3.49 Å", "structure": {"cell_A": [[7.03, 0.0, 0.0], [0.0, 7.03, 0.0], [0.0, 0.0, 40.96]], "symbols": "S Hf Si Si Hf S S Hf Si Si Hf S S Hf Si Si Hf S S Hf Si Si Hf S S Hf Si Si Hf S S Hf Si Si Hf S S Hf Si Si Hf S S Hf Si Si Hf S Ta N Ta N Ta N Ta N Ta N Ta N Ta N Ta N Ta N Ta N Ta N Ta N Ta N Ta N Ta N Ta N Ta N Ta N Ta N Ta N Ta N Ta N Ta N Ta N Ta N Ta N Ta N Ta N Ta N Ta N", "substrate_atoms": 48, "positions_from_the_learned_potential_A": [[1.76, 0.0, 6.57], [0.0, 1.76, 7.55], [7.03, 0.0, 9.66], [1.76, 1.76, 9.66], [1.76, 0.0, 11.78], [0.0, 1.76, 12.67], [1.76, 0.0, 14.6], [0.0, 1.76, 15.49], [7.02, 7.02, 17.62], [1.76, 1.76, 17.61], [1.76, 7.03, 19.7], [0.13, 1.67, 20.73], [1.76, 3.52, 6.57], [0.0, 5.27, 7.55], [7.03, 3.52, 9.66], [1.76, 5.27, 9.66], [1.76, 3.51, 11.78], [0.0, 5.27, 12.67], [1.76, 3.51, 14.6], [0.0, 5.27, 15.49], [0.0, 3.51, 17.61], [1.75, 5.27, 17.61], [1.76, 3.51, 19.71], [6.94, 5.14, 20.72], [5.27, 0.0, 6.57], [3.51, 1.76, 7.55], [3.51, 0.0, 9.66], [5.27, 1.76, 9.66], [5.27, 0.0, 11.78], [3.51, 1.76, 12.67], [5.27, 0.0, 14.6], [3.51, 1.76, 15.49], [3.52, 0.01, 17.62], [5.28, 1.75, 17.63], [5.27, 0.0, 19.74], [3.6, 1.89, 20.72], [5.27, 3.52, 6.57], [3.51, 5.27, 7.55], [3.51, 3.52, 9.66], [5.27, 5.27, 9.66], [5.27, 3.51, 11.78], [3.51, 5.27, 12.67], [5.27, 3.51, 14.6], [3.51, 5.27, 15.49], [3.51, 3.52, 17.61], [5.26, 5.28, 17.63], [5.27, 3.52, 19.7], [3.39, 5.35, 20.73], [1.62, 3.44, 34.04], [2.33, 5.55, 34.39], [2.4, 5.59, 32.12], [1.7, 3.48, 31.89], [1.61, 3.44, 29.71], [2.3, 5.55, 29.88], [2.53, 5.52, 27.67], [1.71, 3.49, 27.42], [1.8, 3.54, 25.2], [2.35, 5.73, 25.46], [2.67, 5.53, 23.24], [1.75, 3.53, 22.95], [3.03, 0.63, 34.04], [3.73, 2.74, 34.39], [3.81, 2.78, 32.12], [3.1, 0.67, 31.89], [3.01, 0.63, 29.71], [3.7, 2.74, 29.88], [3.81, 2.97, 27.69], [3.16, 0.74, 27.57], [3.19, 0.77, 25.35], [3.92, 2.8, 25.47], [3.77, 2.64, 23.23], [3.11, 0.6, 23.24], [5.84, 2.04, 34.04], [6.55, 4.15, 34.39], [6.62, 4.18, 32.12], [5.92, 2.08, 31.89], [5.83, 2.04, 29.71], [6.52, 4.15, 29.88], [6.76, 4.31, 27.68], [5.91, 2.3, 27.53], [6.0, 1.98, 25.37], [6.64, 4.19, 25.45], [6.79, 4.45, 23.25], [5.88, 2.23, 23.25], [0.22, 6.25, 34.04], [0.92, 1.34, 34.39], [1.0, 1.37, 32.12], [0.29, 6.29, 31.89], [0.2, 6.26, 29.71], [0.89, 1.33, 29.88], [0.93, 1.46, 27.69], [0.5, 6.36, 27.54], [0.24, 6.37, 25.35], [1.11, 1.42, 25.46], [0.86, 1.49, 23.23], [0.44, 6.46, 23.22], [4.44, 4.85, 34.04], [5.14, 6.96, 34.39], [5.21, 6.99, 32.12], [4.51, 4.89, 31.89], [4.42, 4.85, 29.71], [5.11, 6.96, 29.88], [5.43, 0.1, 27.67], [4.69, 5.03, 27.55], [4.41, 4.86, 25.37], [5.15, 6.94, 25.52], [5.3, 0.06, 23.39], [4.71, 4.92, 23.26]], "relaxed_positions_A": [[1.76, 0.0, 6.57], [0.0, 1.76, 7.55], [7.03, 0.0, 9.66], [1.76, 1.76, 9.66], [1.76, 0.0, 11.78], [0.0, 1.76, 12.67], [1.76, 0.0, 14.6], [0.0, 1.76, 15.49], [7.02, 7.02, 17.65], [1.76, 1.76, 17.64], [1.75, 7.03, 19.74], [0.11, 1.69, 20.74], [1.76, 3.52, 6.57], [0.0, 5.27, 7.55], [7.03, 3.52, 9.66], [1.76, 5.27, 9.66], [1.76, 3.51, 11.78], [0.0, 5.27, 12.67], [1.76, 3.51, 14.6], [0.0, 5.27, 15.49], [-0.0, 3.51, 17.64], [1.75, 5.27, 17.64], [1.75, 3.52, 19.73], [6.95, 5.16, 20.72], [5.27, 0.0, 6.57], [3.51, 1.76, 7.55], [3.51, 0.0, 9.66], [5.27, 1.76, 9.66], [5.27, 0.0, 11.78], [3.51, 1.76, 12.67], [5.27, 0.0, 14.6], [3.51, 1.76, 15.49], [3.52, 0.01, 17.66], [5.27, 1.75, 17.65], [5.27, 0.01, 19.84], [3.58, 1.89, 20.78], [5.27, 3.52, 6.57], [3.51, 5.27, 7.55], [3.51, 3.52, 9.66], [5.27, 5.27, 9.66], [5.27, 3.51, 11.78], [3.51, 5.27, 12.67], [5.27, 3.51, 14.6], [3.51, 5.27, 15.49], [3.51, 3.52, 17.64], [5.26, 5.28, 17.65], [5.26, 3.51, 19.74], [3.38, 5.34, 20.76], [1.77, 3.48, 34.06], [2.47, 5.59, 34.41], [2.54, 5.62, 32.14], [1.84, 3.52, 31.91], [1.75, 3.48, 29.72], [2.44, 5.59, 29.89], [2.59, 5.43, 27.66], [1.69, 3.39, 27.47], [1.89, 3.59, 25.27], [2.42, 5.78, 25.52], [2.64, 5.49, 23.32], [1.74, 3.45, 23.04], [3.17, 0.67, 34.06], [3.88, 2.78, 34.41], [3.95, 2.81, 32.14], [3.25, 0.71, 31.91], [3.16, 0.67, 29.72], [3.85, 2.77, 29.89], [3.81, 2.99, 27.72], [3.2, 0.71, 27.65], [3.26, 0.8, 25.41], [4.02, 2.78, 25.53], [3.82, 2.69, 23.3], [3.21, 0.6, 23.35], [5.98, 2.07, 34.06], [6.69, 4.18, 34.41], [6.76, 4.22, 32.14], [6.06, 2.11, 31.91], [5.97, 2.07, 29.72], [6.66, 4.18, 29.89], [6.78, 4.33, 27.69], [5.9, 2.31, 27.55], [6.1, 1.93, 25.41], [6.72, 4.2, 25.46], [6.82, 4.46, 23.3], [5.9, 2.19, 23.29], [0.36, 6.29, 34.06], [1.06, 1.37, 34.41], [1.14, 1.41, 32.14], [0.43, 6.33, 31.91], [0.34, 6.29, 29.72], [1.03, 1.37, 29.89], [0.91, 1.36, 27.69], [0.56, 6.3, 27.51], [0.27, 6.42, 25.33], [1.22, 1.47, 25.48], [0.86, 1.45, 23.27], [0.56, 6.43, 23.17], [4.58, 4.88, 34.06], [5.28, 6.99, 34.41], [5.36, 7.03, 32.14], [4.65, 4.92, 31.91], [4.56, 4.89, 29.72], [5.25, 6.99, 29.89], [5.47, 0.11, 27.68], [4.75, 5.05, 27.54], [4.43, 4.81, 25.38], [5.17, 6.92, 25.52], [5.43, 0.0, 23.32], [4.73, 4.92, 23.28]], "largest_force_eV_per_A": 0.056}, "notes_on_the_results": {"warnings": ["HfSiS has few states at its Fermi level, which its faces, strain or doping can therefore move, and it's calculated without spin–orbit coupling."]}, "run_times": ["structure search with the learned potential PET-MAD and D3 (108 atoms): 159 s on 16 vCPUs (AMD EPYC).", "r²SCAN+rVV10 relaxation of a slab in our DFT code, 3 runs (48 to 108 atoms): 46 to 404 s each on 16 vCPUs (AMD EPYC, Intel Xeon).", "r²SCAN+rVV10 single point of a slab in our DFT code (108 atoms): 363 s on 60 vCPUs (Intel Xeon).", "r²SCAN+rVV10 single point of a slab in our DFT code, 2 runs (48 to 60 atoms): 55 to 232 s each on 16 vCPUs (AMD EPYC, Intel Xeon)."]}